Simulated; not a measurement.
{"formula": "C15H13NO3", "space_group": "P-1", "property": "orbital make-up of the electronic states", "method": {"name": "r²SCAN+rVV10, with Löwdin's projections of the states", "program": "our DFT code", "known_error": "In our tests on 61 crystals, our DFT code and VASP agreed within 0.05 eV on a centre and 1 point on a share nine times in ten, but another choice of orbitals often changes a share by 10 to 60% of itself, and typically moves a centre by 0.1 eV, or by 0.3 for an early metal's d and 0.7 for a metal's p."}, "notes": ["Our DFT code projects the states on free atoms' orbitals, made orthogonal by Löwdin's method, and our own script averages over energy, so counts and shares are approximate.", "A shell's centre is the mean energy of the middle 80% of its filled states, over all its element's atoms, and its marks are the means around their 10% and 90% points. Its count includes its share of the bonds, so a formally empty shell has one too.", "Energies are from the valence-band top, and states are counted down to −12 eV. A shell may have gaps between its marks, so its centre is a mean and needn't be a level. Weight in a distant band can pull a mark far out, and the centre too.", "The shares of the highest filled and the lowest empty state are means over any states that are degenerate with them. Those within 0.3 eV can differ, since a flatter band nearby can outweigh that state.", "The rest of the states lies in shells that aren't named, such as most elements' outer s, or in no orbital, as between the atoms."], "caution": "Some of these results are doubtful; see the notes after them.", "structure": {"cell": {"a": 7.551, "b": 7.964, "c": 11.457, "alpha": 95.31, "beta": 104.28, "gamma": 117.31}, "sites": [["C", "2i", 0.1848, 0.131, 0.1579], ["C", "2i", 0.2063, 0.1448, 0.2929], ["C", "2i", 0.2421, 0.3617, 0.4621], ["C", "2i", 0.2428, 0.385, 0.7835], ["C", "2i", 0.2509, 0.5454, 0.742], ["C", "2i", 0.2533, 0.5996, 0.6247], ["C", "2i", 0.2423, 0.3797, 0.905], ["C", "2i", 0.255, 0.5454, 0.5072], ["C", "2i", 0.2524, 0.5303, 0.9837], ["C", "2i", 0.2675, 0.6996, 0.4452], ["C", "2i", 0.2618, 0.6982, 0.8219], ["C", "2i", 0.2706, 0.8391, 0.5268], ["C", "2i", 0.2642, 0.6936, 0.9424], ["C", "2i", 0.2719, 0.8515, 0.7554], ["C", "2i", 0.2841, 0.7111, 0.319], ["H", "2i", 0.0411, 0.1295, 0.1072], ["H", "2i", 0.0712, 0.0254, 0.3072], ["H", "2i", 0.1496, 0.5875, 0.2479], ["H", "2i", 0.175, -0.0042, 0.118], ["H", "2i", 0.239, 0.2689, 0.7243], ["H", "2i", 0.2382, 0.2555, 0.9384], ["H", "2i", 0.2552, 0.5226, 0.078], ["H", "2i", 0.2759, 0.9751, 0.5177], ["H", "2i", 0.2768, 0.8143, 1.0032], ["H", "2i", 0.2916, 0.8444, 0.2979], ["H", "2i", 0.3203, 0.2529, 0.1459], ["H", "2i", 0.3491, 0.1475, 0.3468], ["H", "2i", 0.4264, 0.711, 0.3132], ["O", "2i", 0.2188, 0.3259, 0.3407], ["O", "2i", 0.2492, 0.2494, 0.526], ["O", "2i", 0.2878, 0.0072, 0.7905], ["N", "2i", 0.2619, 0.7769, 0.6353]], "relaxed_in": "r²SCAN+rVV10", "starting_structure": "a measured one from the Crystallography Open Database"}, "values": {"filled_shells": {"C 2p": {"electrons_per_atom": 2.7, "centre_eV": -5.31, "lower_mark_eV": -9.4, "upper_mark_eV": -1.6}, "H 1s": {"electrons_per_atom": 0.7, "centre_eV": -5.71, "lower_mark_eV": -10.1, "upper_mark_eV": -3.3}, "O 2p": {"electrons_per_atom": 4.5, "centre_eV": -4.28, "lower_mark_eV": -8.1, "upper_mark_eV": -1.6}, "N 2p": {"electrons_per_atom": 3.0, "centre_eV": -5.87, "lower_mark_eV": -10.0, "upper_mark_eV": -1.5}}, "shares_within_0.3_eV_of_the_valence_band_top_percent": {"C 2p": 92, "N 2p": 3, "H 1s": 3, "O 2p": 2, "the rest": 1}, "shares_within_0.3_eV_of_the_conduction_band_bottom_percent": {"C 2p": 76, "O 2p": 20, "the rest": 2}, "shares_of_the_highest_filled_state_percent": {"C 2p": 92, "N 2p": 4, "H 1s": 3, "O 2p": 1, "the rest": 1}, "shares_of_the_lowest_empty_state_percent": {"C 2p": 76, "O 2p": 21, "N 2p": 1, "the rest": 2}}, "ground_state": {"method": "r²SCAN+rVV10", "program": "our DFT code", "energy_above_hull_meV_per_atom": 189, "magnetic_order": "none"}, "notes_on_the_results": {"notes": ["What a shell has below the lowest energy that is counted, as in the 2s bands of N, O and F, is left out, so its count can be short. That limit may run through a band here, so the marks and centres of H 1s may depend on it.", "The remaining notes are on the crystal's structure and ground state.", "Its volume ends 8% smaller than in the measured structure from which it began. The calculation leaves out thermal and zero-point expansion.", "In our tests on crystals of molecules, so narrow a gap in r²SCAN+rVV10 was typically 25 to 40% narrower than HSE06's, which may itself be too narrow."]}, "run_times": {"this_property": ["Our DFT code, r²SCAN+rVV10 single point with density of states (64 atoms, 48 k-points, 432-point k-mesh for the density of states): 5.3 min on 16 vCPUs (AMD EPYC)."]}}